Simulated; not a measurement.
{"formula": "Ta2RhIrSn2", "space_group": "Pm", "property": "Mössbauer parameters", "of": {"nucleus": "119Sn"}, "method": {"name": "r²SCAN", "program": "dft", "known_error": "In our tests its isomer shifts missed 27 measured ones by 0.12 mm/s on average, and its splittings were typically a quarter off, and too large for tin(II)."}, "notes": ["The parameters are for atoms at rest. Velocities are for the γ ray of 23.87 keV. The splitting has the sign of eQVzz, for the excited level's tabulated quadrupole moment Q of −132 mb (Stone, IAEA, INDC(NDS)-0833, 2021). A site's number counts its element's sites in the structure's order.", "The isomer shift is against CaSnO₃ or SnO₂, from the density at the nucleus by a straight line that is fitted to the measured shifts of 27 sites. How well it ranks similar crystals hasn't been tested.", "Spin–orbit coupling is left out, which can move the gradients at and beside Ta, Ir and Sn. In our tests it moved some heavy elements' by next to nothing, and Bi's in Bi₂Se₃ by over half.", "Where the asymmetry is near 1, the signs and Vzz's axis say little.", "The remaining notes are on the crystal's structure and ground state.", "In an intermetallic compound, boride, carbide or silicide of a transition metal, the gap in r²SCAN can be too wide as well as too narrow."], "structure": {"cell": {"a": 7.563, "b": 4.367, "c": 14.48, "beta": 100.03}, "sites": [["Ta", "1a", 0, 0, 0], ["Ta", "1a", 0.2492, 0, 0.7493], ["Ta", "1a", 0.4987, 0, 0.4987], ["Ta", "1a", 0.7495, 0, 0.2492], ["Ta", "1b", 0.0013, 0.5, 0.4998], ["Ta", "1b", 0.2507, 0.5, 0.2499], ["Ta", "1b", 0.5007, 0.5, 1], ["Ta", "1b", 0.7512, 0.5, 0.7497], ["Rh", "1a", 0.0626, 0, 0.1875], ["Rh", "1a", 0.5628, 0, 0.6868], ["Rh", "1a", 0.8124, 0, 0.4366], ["Rh", "1b", 0.563, 0.5, 0.1875], ["Ir", "1a", 0.3128, 0, 0.9373], ["Ir", "1b", 0.0624, 0.5, 0.6868], ["Ir", "1b", 0.3124, 0.5, 0.4366], ["Ir", "1b", 0.8128, 0.5, 0.9373], ["Sn", "1a", 0.1213, 0, 0.3734], ["Sn", "1a", 0.3756, 0, 0.1264], ["Sn", "1a", 0.6244, 0, 0.873], ["Sn", "1a", 0.8712, 0, 0.6229], ["Sn", "1b", 0.1256, 0.5, 0.8748], ["Sn", "1b", 0.3788, 0.5, 0.6255], ["Sn", "1b", 0.6283, 0.5, 0.3742], ["Sn", "1b", 0.876, 0.5, 0.1265]], "relaxed_in": "r²SCAN", "starting_structure": "a calculated one from the Open Quantum Materials Database"}, "values": {"sites": {"Sn1": {"isomer_shift_mm_per_s": 1.35, "quadrupole_splitting_mm_per_s": -0.17, "Vzz_1e21_V_per_m2": 1.85, "asymmetry": 0.84, "Vzz_axis": "along b"}, "Sn2": {"isomer_shift_mm_per_s": 1.37, "quadrupole_splitting_mm_per_s": -0.1, "Vzz_1e21_V_per_m2": 1.24, "asymmetry": 0.25, "Vzz_axis": "towards a neighbouring Ir"}, "Sn3": {"isomer_shift_mm_per_s": 1.33, "quadrupole_splitting_mm_per_s": 0.11, "Vzz_1e21_V_per_m2": -1.38, "asymmetry": 0.08, "Vzz_axis": "towards a neighbouring Rh"}, "Sn4": {"isomer_shift_mm_per_s": 1.35, "quadrupole_splitting_mm_per_s": 0.17, "Vzz_1e21_V_per_m2": -1.88, "asymmetry": 0.82, "Vzz_axis": "at 34° to its shortest bond (to Rh)"}, "Sn5": {"isomer_shift_mm_per_s": 1.3, "quadrupole_splitting_mm_per_s": -0.04, "Vzz_1e21_V_per_m2": 0.45, "asymmetry": 0.09, "Vzz_axis": "at 49° to its shortest bond (to Ir)"}, "Sn6": {"isomer_shift_mm_per_s": 1.35, "quadrupole_splitting_mm_per_s": -0.18, "Vzz_1e21_V_per_m2": 1.9, "asymmetry": 0.91, "Vzz_axis": "at 89° to its shortest bond (to Rh)"}, "Sn7": {"isomer_shift_mm_per_s": 1.37, "quadrupole_splitting_mm_per_s": -0.15, "Vzz_1e21_V_per_m2": 1.77, "asymmetry": 0.28, "Vzz_axis": "towards a neighbouring Ir"}, "Sn8": {"isomer_shift_mm_per_s": 1.37, "quadrupole_splitting_mm_per_s": -0.12, "Vzz_1e21_V_per_m2": 1.38, "asymmetry": 0.22, "Vzz_axis": "towards a neighbouring Ir"}}, "mean_isomer_shift_mm_per_s": 1.35}, "ground_state": {"method": "r²SCAN", "program": "dft", "energy_above_hull_meV_per_atom": 0, "magnetic_order": "none"}, "notes_on_the_results": {"notes": ["By Löwdin's projections, Sn1's valence shell holds 1.33 s and 3.07 p electrons, of which the p orbital along the axis of Vzz holds 1.01 electrons, and the two across it 1.03 each on average; Sn4's valence shell holds 1.33 s and 3.08 p electrons, of which the p orbital along the axis of Vzz holds 1.03 electrons, and the two across it 1.02 each on average; Sn6's valence shell holds 1.34 s and 3.08 p electrons, of which the p orbital along the axis of Vzz holds 1.02 electrons, and the two across it 1.03 each on average. These counts move charge from anions to cations, so they compare only between sites with like neighbours, and to about 0.03 electron. In our tests an imbalance of under 0.2 electron followed the gradient poorly. In a few test crystals an s electron was worth about +3.6 mm/s of shift, and a p electron −0.4."]}, "run_times": {"this_property": ["r²SCAN single point with electric field gradients (24 atoms, 80 k-points): 38 s on 16 vCPUs (Intel Xeon).", "r²SCAN single point (24 atoms, 80 k-points): 58 s on 16 vCPUs (Intel Xeon).", "Together these used 26 vCPU-minutes."]}}